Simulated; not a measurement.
{"formula": "BaLaGa3O7", "space_group": "Cmm2", "property": "infrared spectrum", "method": {"name": "r²SCAN, from the harmonic vibrations at Γ and the Born charges", "program": "dft", "known_error": "In our tests of r²SCAN on 200 measured infrared and Raman lines of 41 crystals, half of the frequencies were within 1.6% and nine in ten within 7%, soft ones worst, but no intensity was compared with a measurement."}, "notes": ["By symmetry, the optical modes are 13A2, seen in Raman spectra alone; and 20A1 + 18B1 + 18B2, seen in both Raman and infrared spectra.", "Only a few kinds of bond are examined in naming a mode's motion, so it may also stretch others.", "The lines are at their harmonic, transverse frequencies. Stability away from Γ wasn't calculated. Intensities are areas, averaged over directions and for a mole of the formula as it's written. A relative one has the largest as 100, and is null where symmetry forbids the line. Brackets give the direction of the field that is absorbed. Only the main shares of the kinetic energy are given.", "The remaining notes are on the crystal's structure and ground state.", "The gap in r²SCAN is typically 20 to 30% too narrow, by our tests."], "caution": "Some of these results are doubtful; see the notes after them.", "values": {"infrared_active_lines": 56, "strongest_line_cm-1": 516, "its_intensity_km_per_mol": 885, "total_intensity_km_per_mol": 7317, "highest_polar_longitudinal_frequency_cm-1": 824, "lines": [{"frequency_cm-1": 53, "symmetry": "A2", "relative_intensity": null, "raman_active": true, "kinetic_energy": "La 62%, Ba 21%"}, {"frequency_cm-1": 55, "symmetry": "B1 (∥ a)", "relative_intensity": 0, "raman_active": true, "kinetic_energy": "La 50%, O 30%, Ga 18%"}, {"frequency_cm-1": 74, "symmetry": "B2 (∥ b)", "relative_intensity": 0, "raman_active": true, "kinetic_energy": "Ba 72%"}, {"frequency_cm-1": 83, "symmetry": "A2", "relative_intensity": null, "raman_active": true, "kinetic_energy": "Ba 71%, O 16%"}, {"frequency_cm-1": 94, "symmetry": "B2 (∥ b)", "relative_intensity": 12, "raman_active": true, "kinetic_energy": "La 32%, Ga 32%, O 27%"}, {"frequency_cm-1": 98, "symmetry": "A1 (∥ c)", "relative_intensity": 0, "raman_active": true, "kinetic_energy": "Ba 67%, La 29%"}, {"frequency_cm-1": 101, "symmetry": "B1 (∥ a)", "relative_intensity": 6, "raman_active": true, "kinetic_energy": "Ba 58%, Ga 28%"}, {"frequency_cm-1": 104, "symmetry": "B2 (∥ b)", "relative_intensity": 2, "raman_active": true, "kinetic_energy": "Ga 59%, Ba 17%, O 17%"}, {"frequency_cm-1": 114, "symmetry": "A1 (∥ c)", "relative_intensity": 0, "raman_active": true, "kinetic_energy": "Ba 49%, La 24%"}, {"frequency_cm-1": 120, "symmetry": "B2 (∥ b)", "relative_intensity": 0, "raman_active": true, "kinetic_energy": "Ba 45%, La 28%, Ga 19%"}, {"frequency_cm-1": 120, "symmetry": "B1 (∥ a)", "relative_intensity": 5, "raman_active": true, "kinetic_energy": "Ga 69%, O 18%"}, {"frequency_cm-1": 133, "symmetry": "B1 (∥ a)", "relative_intensity": 3, "raman_active": true, "kinetic_energy": "La 62%, Ga 22%"}, {"frequency_cm-1": 135, "symmetry": "A2", "relative_intensity": null, "raman_active": true, "kinetic_energy": "Ga 53%, O 32%"}, {"frequency_cm-1": 143, "symmetry": "A1 (∥ c)", "relative_intensity": 22, "raman_active": true, "kinetic_energy": "Ga 38%, O 27%, La 24%"}, {"frequency_cm-1": 150, "symmetry": "A2", "relative_intensity": null, "raman_active": true, "kinetic_energy": "Ga 57%, O 38%"}, {"frequency_cm-1": 155, "symmetry": "B1 (∥ a)", "relative_intensity": 0, "raman_active": true, "kinetic_energy": "O 57%, Ga 30%"}, {"frequency_cm-1": 160, "symmetry": "A2", "relative_intensity": null, "raman_active": true, "kinetic_energy": "Ga 64%, O 31%"}, {"frequency_cm-1": 165, "symmetry": "B2 (∥ b)", "relative_intensity": 0, "raman_active": true, "kinetic_energy": "Ga 36%, O 35%, Ba 28%"}, {"frequency_cm-1": 165, "symmetry": "A1 (∥ c)", "relative_intensity": 1, "raman_active": true, "kinetic_energy": "Ga 53%, O 30%, Ba 16%"}, {"frequency_cm-1": 170, "symmetry": "A1 (∥ c)", "relative_intensity": 0, "raman_active": true, "kinetic_energy": "La 37%, Ga 28%, Ba 18%"}, {"frequency_cm-1": 173, "symmetry": "B2 (∥ b)", "relative_intensity": 2, "raman_active": true, "kinetic_energy": "O 52%, Ga 44%"}, {"frequency_cm-1": 177, "symmetry": "B1 (∥ a)", "relative_intensity": 2, "raman_active": true, "kinetic_energy": "Ga 36%, La 34%, O 30%"}, {"frequency_cm-1": 189, "symmetry": "A1 (∥ c)", "relative_intensity": 15, "raman_active": true, "kinetic_energy": "Ga 47%, La 24%, O 19%"}, {"frequency_cm-1": 204, "symmetry": "A2", "relative_intensity": null, "raman_active": true, "kinetic_energy": "O 82%, Ga 15%"}, {"frequency_cm-1": 208, "symmetry": "B2 (∥ b)", "relative_intensity": 18, "raman_active": true, "kinetic_energy": "O 74%, Ga 25%"}, {"frequency_cm-1": 213, "symmetry": "A1 (∥ c)", "relative_intensity": 2, "raman_active": true, "kinetic_energy": "O 46%, Ga 34%, La 18%"}, {"frequency_cm-1": 215, "symmetry": "B2 (∥ b)", "relative_intensity": 7, "raman_active": true, "kinetic_energy": "O 61%, Ga 38%"}, {"frequency_cm-1": 221, "symmetry": "B1 (∥ a)", "relative_intensity": 0, "raman_active": true, "kinetic_energy": "Ga 62%, O 35%"}, {"frequency_cm-1": 227, "symmetry": "A1 (∥ c)", "relative_intensity": 2, "raman_active": true, "kinetic_energy": "Ga 54%, O 35%"}, {"frequency_cm-1": 234, "symmetry": "B2 (∥ b)", "relative_intensity": 0, "raman_active": true, "kinetic_energy": "O 51%, Ga 47%"}, {"frequency_cm-1": 241, "symmetry": "A2", "relative_intensity": null, "raman_active": true, "kinetic_energy": "O 91%"}, {"frequency_cm-1": 244, "symmetry": "B1 (∥ a)", "relative_intensity": 74, "raman_active": true, "kinetic_energy": "O 88%"}, {"frequency_cm-1": 245, "symmetry": "A1 (∥ c)", "relative_intensity": 0, "raman_active": true, "kinetic_energy": "O 62%, Ga 34%"}, {"frequency_cm-1": 265, "symmetry": "B1 (∥ a)", "relative_intensity": 0, "raman_active": true, "kinetic_energy": "Ga 63%, O 35%"}, {"frequency_cm-1": 274, "symmetry": "B2 (∥ b)", "relative_intensity": 97, "raman_active": true, "kinetic_energy": "O 87%"}, {"frequency_cm-1": 274, "symmetry": "A2", "relative_intensity": null, "raman_active": true, "kinetic_energy": "O 67%, Ga 27%"}, {"frequency_cm-1": 292, "symmetry": "A2", "relative_intensity": null, "raman_active": true, "kinetic_energy": "O 84%, Ga 16%"}, {"frequency_cm-1": 297, "symmetry": "A1 (∥ c)", "relative_intensity": 3, "raman_active": true, "kinetic_energy": "O 81%"}, {"frequency_cm-1": 303, "symmetry": "B1 (∥ a)", "relative_intensity": 10, "raman_active": true, "kinetic_energy": "O 79%, Ga 19%"}, {"frequency_cm-1": 305, "symmetry": "B2 (∥ b)", "relative_intensity": 0, "raman_active": true, "kinetic_energy": "O 58%, Ga 37%"}, {"frequency_cm-1": 308, "symmetry": "B1 (∥ a)", "relative_intensity": 72, "raman_active": true, "kinetic_energy": "O 88%"}, {"frequency_cm-1": 338, "symmetry": "A1 (∥ c)", "relative_intensity": 0, "raman_active": true, "kinetic_energy": "O 84%, Ga 15%"}, {"frequency_cm-1": 385, "symmetry": "B2 (∥ b)", "relative_intensity": 0, "raman_active": true, "kinetic_energy": "O 78%, Ga 22%"}, {"frequency_cm-1": 422, "symmetry": "B1 (∥ a)", "relative_intensity": 6, "raman_active": true, "kinetic_energy": "O 89%"}, {"frequency_cm-1": 423, "symmetry": "A1 (∥ c)", "relative_intensity": 1, "raman_active": true, "kinetic_energy": "O 91%"}, {"frequency_cm-1": 437, "symmetry": "A1 (∥ c)", "relative_intensity": 10, "raman_active": true, "kinetic_energy": "O 73%, Ga 27%"}, {"frequency_cm-1": 470, "symmetry": "A1 (∥ c)", "relative_intensity": 30, "raman_active": true, "kinetic_energy": "O 81%, Ga 19%", "motion": "stretches Ga–O"}, {"frequency_cm-1": 471, "symmetry": "B2 (∥ b)", "relative_intensity": 0, "raman_active": true, "kinetic_energy": "O 82%, Ga 18%", "motion": "stretches Ga–O"}, {"frequency_cm-1": 479, "symmetry": "A2", "relative_intensity": null, "raman_active": true, "kinetic_energy": "O 86%", "motion": "stretches Ga–O"}, {"frequency_cm-1": 481, "symmetry": "B1 (∥ a)", "relative_intensity": 4, "raman_active": true, "kinetic_energy": "O 80%, Ga 20%", "motion": "stretches Ga–O"}, {"frequency_cm-1": 490, "symmetry": "A2", "relative_intensity": null, "raman_active": true, "kinetic_energy": "O 79%, Ga 21%", "motion": "stretches Ga–O"}, {"frequency_cm-1": 494, "symmetry": "B2 (∥ b)", "relative_intensity": 12, "raman_active": true, "kinetic_energy": "O 79%, Ga 21%", "motion": "stretches Ga–O"}, {"frequency_cm-1": 500, "symmetry": "B1 (∥ a)", "relative_intensity": 4, "raman_active": true, "kinetic_energy": "O 74%, Ga 26%", "motion": "stretches Ga–O"}, {"frequency_cm-1": 509, "symmetry": "A1 (∥ c)", "relative_intensity": 7, "raman_active": true, "kinetic_energy": "O 80%, Ga 20%", "motion": "stretches Ga–O"}, {"frequency_cm-1": 516, "symmetry": "A1 (∥ c)", "relative_intensity": 100, "raman_active": true, "kinetic_energy": "O 73%, Ga 26%", "motion": "stretches Ga–O"}, {"frequency_cm-1": 595, "symmetry": "B2 (∥ b)", "relative_intensity": 61, "raman_active": true, "kinetic_energy": "O 88%", "motion": "stretches Ga–O"}, {"frequency_cm-1": 628, "symmetry": "B2 (∥ b)", "relative_intensity": 0, "raman_active": true, "kinetic_energy": "O 87%", "motion": "stretches Ga–O"}, {"frequency_cm-1": 637, "symmetry": "A2", "relative_intensity": null, "raman_active": true, "kinetic_energy": "O 91%", "motion": "stretches Ga–O"}, {"frequency_cm-1": 641, "symmetry": "A1 (∥ c)", "relative_intensity": 48, "raman_active": true, "kinetic_energy": "O 89%", "motion": "stretches Ga–O"}, {"frequency_cm-1": 642, "symmetry": "B1 (∥ a)", "relative_intensity": 65, "raman_active": true, "kinetic_energy": "O 90%", "motion": "stretches Ga–O"}, {"frequency_cm-1": 645, "symmetry": "B2 (∥ b)", "relative_intensity": 46, "raman_active": true, "kinetic_energy": "O 90%", "motion": "stretches Ga–O"}, {"frequency_cm-1": 656, "symmetry": "B1 (∥ a)", "relative_intensity": 26, "raman_active": true, "kinetic_energy": "O 87%", "motion": "stretches Ga–O"}, {"frequency_cm-1": 678, "symmetry": "B1 (∥ a)", "relative_intensity": 4, "raman_active": true, "kinetic_energy": "O 89%", "motion": "stretches Ga–O"}, {"frequency_cm-1": 683, "symmetry": "A1 (∥ c)", "relative_intensity": 19, "raman_active": true, "kinetic_energy": "O 91%", "motion": "stretches Ga–O"}, {"frequency_cm-1": 699, "symmetry": "A1 (∥ c)", "relative_intensity": 5, "raman_active": true, "kinetic_energy": "O 94%", "motion": "stretches Ga–O"}, {"frequency_cm-1": 735, "symmetry": "A2", "relative_intensity": null, "raman_active": true, "kinetic_energy": "O 93%", "motion": "stretches Ga–O"}, {"frequency_cm-1": 752, "symmetry": "A1 (∥ c)", "relative_intensity": 1, "raman_active": true, "kinetic_energy": "O 96%", "motion": "stretches Ga–O"}, {"frequency_cm-1": 766, "symmetry": "B2 (∥ b)", "relative_intensity": 0, "raman_active": true, "kinetic_energy": "O 93%", "motion": "stretches Ga–O"}, {"frequency_cm-1": 812, "symmetry": "B1 (∥ a)", "relative_intensity": 15, "raman_active": true, "kinetic_energy": "O 93%", "motion": "stretches Ga–O"}]}, "structure": {"cell": {"a": 11.473, "b": 11.628, "c": 5.42}, "sites": [["Ba", "4e", 0, 0.1625, 0], ["La", "4d", 0.3384, 0, 0.0168], ["Ga", "4c", 0.25, 0.25, 0.498], ["Ga", "4d", 0.1488, 0, 0.4743], ["Ga", "4e", 0, 0.3609, 0.5368], ["O", "2a", 0, 0, 0.3565], ["O", "2b", 0, 0.5, 0.7061], ["O", "4d", 0.1596, 0, 0.8051], ["O", "4e", 0, 0.3748, 0.2037], ["O", "8f", 0.1274, 0.2955, 0.6927], ["O", "8f", 0.2166, 0.123, 0.3021]], "relaxed_in": "r²SCAN", "starting_structure": "a calculated one from the Alexandria database"}, "ground_state": {"method": "r²SCAN", "program": "dft", "energy_above_hull_meV_per_atom": 0, "magnetic_order": "none"}, "notes_on_the_results": {"notes": ["The second strongest line, at 274 cm⁻¹, is 97% as strong as the strongest, so a small error could make them change places.", "The Born charges, as means over directions and each element's atoms, are 2.68 for Ba, 4.02 for La, 2.68 for Ga and −2.10 for O. A line's dipole needn't follow from the mean Born charges, since their principal values run from 3.22 to 4.74 for La, from 2.30 to 3.31 for Ga and from −2.99 to −1.55 for O."]}, "run_times": {"this_property": ["r²SCAN DFPT Γ-point phonons, permittivity and Born charges with their ground state (24 atoms, 24 k-points, further k-points of its own for the field's response): 6.0 min on 4 vCPUs (Intel Xeon Platinum 8488C)."]}}